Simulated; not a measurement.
{"formula": "Tl2NiPu3O12", "space_group": "C2/m", "property": "effective masses", "method": {"name": "r²SCAN without spin–orbit coupling or phonons, as the bare bands' conductivity masses, averaged over each edge's carriers at 300 K", "program": "The DFT code and BoltzTraP2 26.3.1"}, "notes": ["A carrier's mass is the harmonic mean over directions.", "The distance to the next band is the least at one k-point, among the states within 0.1 eV of the edge.", "A density-of-states mass is that of one band with both spins which would hold as many carriers.", "The moments are held in their order, which a real crystal may have lost at 300 K. Another order, even of nearly the same energy, can halve or double a heavy mass.", "In reality an actinide's 5f bands are much changed by spin–orbit coupling and by correlation, which are left out, so the figures for any edge that is made of them are only a rough guide.", "Coordinates of k are in the reciprocal axes of the conventional cell.", "The remaining notes are on the crystal's structure and ground state.", "A partly filled 5f shell has several states in r²SCAN, and a calculation can end in one that is up to 0.1 eV per atom above the lowest, with another gap and another ranking of the magnetic orders. An order of the 5f electrons can distort a crystal far more here than it really does: in our tests it strained a cubic one by 3.5%.", "r²SCAN puts the filled 5f levels of plutonium too high and the empty ones too low, so the real gap may be much wider than r²SCAN's, as it was by 1.5 to 2 eV in our tests of three dioxides.", "With spin–orbit coupling a gap in r²SCAN is usually too narrow, so it needn't be nearer the real one than the gap without.", "r²SCAN can choose the wrong magnetic order, or give one to a crystal that really has none."], "caution": "Some of these results are doubtful; see the notes after them.", "structure": {"cell": {"a": 12.33, "b": 7.836, "c": 7.199, "beta": 120.19}, "sites": [["Tl", "4i", 0.3397, 0, 0.52], ["Ni", "2a", 0, 0, 0], ["Pu", "2c", 0, 0, 0.5], ["Pu", "4e", 0.25, 0.25, 0], ["O", "4i", 0.0631, 0, 0.315], ["O", "4i", 0.3198, 0, 0.0698], ["O", "8j", 0.1248, 0.1818, 0.0553], ["O", "8j", 0.1356, 0.2007, 0.6775]], "relaxed_in": "r²SCAN", "starting_structure": "a calculated one from the Alexandria database"}, "values": {"electron_mass_mₑ": 3.5, "electron_masses_by_direction_mₑ": {"at 19° from the normal to the ab plane": 2.4, "along b": 2.5, "at 19° from a": 27}, "electron_density_of_states_mass_mₑ": 2.3, "effective_density_of_conduction_states_at_300_K_per_cm3": 8.5e+19, "conduction_bottom_at": "zone-boundary point k = (0, 0, 0.5)", "distance_to_the_next_conduction_band_of_its_spin_eV": 0.05, "distance_to_the_conduction_bottom_of_the_other_spin_eV": 0.34, "hole_mass_mₑ": 3.8, "hole_masses_by_direction_mₑ": {"at 25° from the normal to the ab plane": 2.1, "along b": 5.0, "at 4° from [10−1]": 8.4}, "hole_density_of_states_mass_mₑ": 2.7, "effective_density_of_valence_states_at_300_K_per_cm3": 1.1e+20, "valence_top_at": "zone-boundary point k = (0, 0, 0.5)", "distance_to_the_next_valence_band_of_its_spin_eV": 0.43, "distance_to_the_valence_top_of_the_other_spin_eV": 0.35}, "ground_state": {"method": "r²SCAN", "program": "dft", "energy_above_hull_meV_per_atom": 130, "magnetic_order": "ferromagnetic"}, "notes_on_the_results": {"notes": ["The gap of these bands, 0.75 eV, is well under HSE06's, 2.13, so their edges may be other states than the real ones, or have other shapes.", "The remaining notes are on the crystal's structure and ground state.", "The crystal's relaxation began in space group R-3m with 18 atoms in the primitive cell, and didn't keep that symmetry.", "The ground state's moments on plutonium are the spins alone, without the orbital moments that spin–orbit coupling brings. The real moments on plutonium, and their order, may be quite different, or they may vanish."], "on_the_method": {"known_error": "We have no test on magnets or on bands as narrow as its electrons' and holes', whose masses depend strongly on the functional, and whose real carriers often hop as small polarons."}}, "run_times": {"this_property": ["r²SCAN single point with band energies, 5 runs (18 atoms, 140 k-points, spin-polarised): from 58 s (bands at 55 k-points) to 3.7 min (bands at 320 k-points) on 16 vCPUs, summing to 10 min.", "BoltzTraP2, band interpolation and Boltzmann transport (18 atoms, 10 bands, 307 irreducible k-points): 7 s on 4 vCPUs (AMD EPYC).", "Together these used 2.7 vCPU-hours."]}}